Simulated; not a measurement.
{"property": "binding energies and charge levels of a defect pair", "host": "zircon, ZrSiO₄", "formula": "ZrSiO4", "space_group": "I4_1/amd", "defect": "Al on a site of Si next to an interstitial H", "symbol": "Al_Si–H_i", "method": "The defects' values and the gaps are calculated by DFT, and not measured. The main ones are the hybrid HSE06's, with PBE0's and r²SCAN's beside them where those were obtained. The program is the DFT code, a plane-wave PAW code, at 420 eV, with one mean-value k-point in each supercell. In every functional the cell is held at r²SCAN's lattice, and the host's sites and the distances between them are r²SCAN's. At each charge r²SCAN relaxed many starts in the small cell (sites, bonds made or broken, spins and random moves), and the best of those in the main cell. HSE06 then relaxed the best few at the charges that might be stable, with further starts where a carrier might settle on one atom. PBE0, whose gap is wider, relaxed HSE06's lowest states again. Charged cells have Kumagai and Oba's correction (Phys. Rev. B 89, 195205), by our own code, with the static permittivity. Band edges are the perfect crystal's in the same functional, a hybrid's from a coarse mesh plus r²SCAN's change to a fine one, and they aren't shifted to the measured gap. As a check of the size, r²SCAN's lowest structures were relaxed again in the large cell. There is no spin–orbit coupling, dispersion term or vibrational energy. Each run's spin is collinear and fixed. Open shells with no net spin were tried only on dangling bonds in a covalent crystal, or where some moments had turned over by themselves. Holes on separate anions were mostly tried only with parallel spins, so their net spin is undecided.", "known_error": "Against 60 measured levels of pairs, most of them in Si and none a deep one in an oxide, this method's HSE06 missed by 0.09 eV on average and by at most 0.42, so close levels or spins may be in the wrong order, and 14 of the 60 came out metastable or at or beyond a band's edge. Against 18 measured binding energies HSE06 missed by 0.21 eV on average and by at most 0.74, nearly always binding too strongly. Other functionals' values weren't checked against measurements. Levels in wide-gap oxides and nitrides are probably less sure, since they move with the share of exact exchange. The large cell moved about 95% of r²SCAN's levels and bindings by 0.09 eV or less, though it tends to move a layered host's further. Searching 61 defects again, with three times the random moves, found a lower state in HSE06 for 5 of them, by 0.2 to 0.5 eV, and at 7 of 183 stable charges.", "definitions": "The two parts are nearest neighbours of their kinds of site, and an interstitial lies beside its partner or on an atom beside it. A binding energy is the separate parts' energy less the pair's, so it's positive where they attract. At a fixed charge the parts share it in the cheapest way that their counted states allow, which may leave a hole (h⁺) or an electron (e⁻) to the crystal. At a given Fermi level each has its own stable charge, and electrons come and go at that level. A neutral defect is the lowest of its neutral state and its charged ones with their carriers given to the crystal, at the band's edge or self-trapped. Each charge has the lowest sites, shape and spin that were found for it, so a level may join states on unlike sites. Levels are thermodynamic. Stable charges, structures and unlabelled values are HSE06's. A level at or just beyond an edge is of a localised state, and may lie inside the real gap, above all where HSE06's is too narrow. Another functional's values are for the same charges, from its own valence band, and may lie outside its own gap. They're left out where no such state was obtained in it, or its lowest isn't counted. A state isn't counted if a carrier has over 30% of its weight spread on the far half of the atoms, so shallow, hydrogen-like levels are missing, and such a donor or acceptor shows as charged across the gap. Nor is one in which the host breaks down at an extreme charge, by joining its anions with more holes than the parts bring or by further atoms leaving their sites, though most that have a milder charge's shape do count, as do most pairs with v_O at +2. Such states weren't searched in full. A state's energy is its cell's less the perfect cell's, with its electrons exchanged at the valence band's top and no reservoir for its atoms. Its nearest atoms are in Å from its middle. An atom's moment is the spin in its share of the cell, which can be a neighbour's dangling bond's. A small v is a vacancy.", "notes_with_values_in_HSE06_unless_they_name_another_method": ["Some of these results are doubtful; see the notes after them."], "band_gap_eV": {"HSE06": 6.45, "PBE0": 7.23, "r2SCAN": 5.24}, "binding_energies": {"at_fixed_charge": [{"reaction": "Al_Si(0) + H_i(+1) → Al_Si–H_i(+1)", "binding_eV": {"HSE06": 0.41, "PBE0": 0.41}}, {"reaction": "Al_Si(-1) + H_i(+1) → Al_Si–H_i(0)", "binding_eV": {"HSE06": 0.76, "PBE0": 0.76, "r2SCAN": 0.76, "r2SCAN_in_the_large_cell": 0.76}}, {"reaction": "Al_Si(-1) + H_i(-1) → Al_Si–H_i(-2)", "binding_eV": {"HSE06": -0.19, "PBE0": -0.18, "r2SCAN": -0.18, "r2SCAN_in_the_large_cell": -0.19}}], "by_fermi_level_in_HSE06": [{"fermi_level": "the valence band's top", "reaction": "Al_Si(+1) + H_i(+1) + e⁻ → Al_Si–H_i(+1)", "doubt": "Undecided, since in HSE06 it would move by -1.6 eV with the rearranged states that aren't counted.", "binding_eV": {"HSE06": 0.21}}, {"fermi_level": "mid-gap", "reaction": "Al_Si(-1) + H_i(+1) → Al_Si–H_i(0)", "binding_eV": {"HSE06": 0.76}}, {"fermi_level": "the host's own trapped electron's", "reaction": "Al_Si(-1) + H_i(-1) → Al_Si–H_i(-2)", "binding_eV": {"HSE06": -0.19}}], "between_neutral_defects_in_HSE06": {"binding_eV": {"HSE06": 5.97}, "with_their_carriers_in_the_crystal": []}}, "stable_charges_in_HSE06": [1, 0, -2], "charge_transition_levels": [{"transition": "(+1/0)", "above_valence_band_eV": {"HSE06": 0.25, "PBE0": 0.64}, "below_conduction_band_in_HSE06_eV": 6.2}, {"transition": "(0/-2)", "above_valence_band_eV": {"HSE06": 5.19, "PBE0": 5.59, "r2SCAN": 4.32, "r2SCAN_in_the_large_cell": 4.33}, "below_conduction_band_in_HSE06_eV": 1.26}], "levels_of_metastable_charges_between": [{"transition": "(0/-1)", "above_valence_band_eV": {"HSE06": 6.12, "r2SCAN": 5.29}, "below_conduction_band_in_HSE06_eV": 0.33}, {"transition": "(-1/-2)", "above_valence_band_eV": {"HSE06": 4.26, "r2SCAN": 3.35}, "below_conduction_band_in_HSE06_eV": 2.19}], "parts_alone": {"Al_Si": {"stable_charges_in_HSE06": [1, 0, -1], "charge_transition_levels": [{"transition": "(+1/0)", "above_valence_band_eV": {"HSE06": 0.19, "PBE0": 0.58}, "below_conduction_band_in_HSE06_eV": 6.26}, {"transition": "(0/-1)", "above_valence_band_eV": {"HSE06": 0.6, "PBE0": 0.99, "r2SCAN": 0.11, "r2SCAN_in_the_large_cell": 0.13}, "below_conduction_band_in_HSE06_eV": 5.85}]}, "H_i": {"stable_charges_in_HSE06": [1, -1], "charge_transition_levels": [{"transition": "(+1/-1)", "above_valence_band_eV": {"HSE06": 4.72, "PBE0": 5.12, "r2SCAN": 3.85, "r2SCAN_in_the_large_cell": 3.85}, "below_conduction_band_in_HSE06_eV": 1.73}], "levels_of_metastable_charges_between": [{"transition": "(+1/0)", "above_valence_band_eV": {"HSE06": 5.81, "r2SCAN": 5.03}, "below_conduction_band_in_HSE06_eV": 0.64}, {"transition": "(0/-1)", "above_valence_band_eV": {"HSE06": 3.63, "r2SCAN": 2.67}, "below_conduction_band_in_HSE06_eV": 2.82}]}}, "states": [{"method": "HSE06", "charge": 2, "stable_for_fermi_levels_eV": null, "net_spin_μB": 2, "structure": "One H lies between the sites, with 1 O at 0.98 Å. One Al lies on a 4-fold site of Si, with 4 O at 1.68 to 1.81 Å. Those two atoms are 2.25 Å apart. Its largest moments, in μB, are 0.84 on O and 0.77 on O.", "energy_eV": {"HSE06": 82.986}, "of_which_Kumagai_Oba_correction_eV": 0.487}, {"method": "HSE06", "charge": 1, "stable_for_fermi_levels_eV": [0.0, 0.25], "net_spin_μB": 1, "structure": "One H lies between the sites, with 1 O at 0.98 Å. One Al lies on a 4-fold site of Si, with 4 O at 1.68 to 1.81 Å. Those two atoms are 2.25 Å apart. Its largest moments, in μB, are 0.84 on O.", "energy_eV": {"HSE06": 82.745}, "of_which_Kumagai_Oba_correction_eV": 0.132, "nearest_atoms": ["H 0.71 -0.73 -0.47", "Al -0.71 0.73 0.47", "O -0.26 -0.67 -0.54", "O -1.84 0.58 1.71", "O -0.60 1.87 -0.76", "O 0.69 0.70 1.61", "O 2.61 -0.60 0.06", "O 1.55 0.63 -2.10", "O 1.53 -2.72 -1.43", "O 0.68 -2.76 0.90", "Si 2.76 0.63 -1.01", "Zr -0.57 -2.83 -1.04", "Zr -0.53 0.67 -2.59", "O -0.56 -1.49 -2.91"], "next_state_found": {"method": "HSE06", "higher_by_eV": {"HSE06": 0.05}, "net_spin_μB": 1, "structure": "One H lies between the sites, with 1 O at 0.98 Å. One Al lies on a 4-fold site of Si, with 4 O at 1.69 to 1.79 Å and 1 H at 2.20 Å. Those two atoms are 2.20 Å apart. Its largest moments, in μB, are 0.84 on O."}}, {"method": "HSE06", "charge": 0, "stable_for_fermi_levels_eV": [0.25, 5.19], "net_spin_μB": 0, "structure": "One H lies between the sites, with 1 O at 0.98 Å. One Al lies on a 4-fold site of Si, with 4 O at 1.70 to 1.80 Å and 1 H at 2.21 Å. Those two atoms are 2.21 Å apart.", "energy_eV": {"HSE06": 82.996}, "of_which_Kumagai_Oba_correction_eV": 0, "nearest_atoms": ["H 0.64 -0.74 -0.51", "Al -0.64 0.74 0.51", "O -0.33 -0.65 -0.59", "O -1.90 0.61 1.64", "O -0.66 1.88 -0.77", "O 0.63 0.68 1.66", "O 2.55 -0.60 0.01", "O 1.48 0.64 -2.14", "O 1.45 -2.71 -1.46", "O 0.59 -2.74 0.87", "Zr -0.65 -2.81 -1.06", "Si 2.69 0.64 -1.04", "Zr -0.62 0.68 -2.59", "O -0.64 -1.48 -2.94", "Zr -0.63 0.62 3.46"], "next_state_found": {"method": "HSE06", "higher_by_eV": {"HSE06": 0.4}, "net_spin_μB": 0, "structure": "One H lies between the sites, with 1 O at 1.00 Å. One Al lies on a 4-fold site of Si, with 4 O at 1.72 to 1.75 Å. Those two atoms are 2.51 Å apart."}}, {"method": "HSE06", "charge": -1, "stable_for_fermi_levels_eV": null, "net_spin_μB": 1, "structure": "One H lies between the sites, with 1 O at 0.97 Å. One Al lies on a 4-fold site of Si, with 4 O at 1.71 to 1.78 Å and 1 H at 2.22 Å. Those two atoms are 2.22 Å apart. Its largest moments, in μB, are 0.71 on Zr.", "energy_eV": {"HSE06": 89.119}, "of_which_Kumagai_Oba_correction_eV": 0.109}, {"method": "HSE06", "charge": -2, "stable_for_fermi_levels_eV": [5.19, 6.45], "net_spin_μB": 0, "structure": "One Al lies on a 4-fold site of Si, with 1 H at 1.75 Å and 4 O at 1.75 to 1.79 Å. One H lies between the sites, with 1 Si at 1.51 Å and 1 Al at 1.75 Å. Those two atoms are 1.75 Å apart.", "energy_eV": {"HSE06": 93.381}, "of_which_Kumagai_Oba_correction_eV": 0.463, "nearest_atoms": ["Al 0.80 0.00 0.36", "H -0.80 0.00 -0.36", "Si -2.15 0.00 -1.03", "O -0.32 0.00 1.71", "O 1.05 -1.28 -0.82", "O 1.05 1.27 -0.82", "O 2.15 0.00 1.54", "O -1.16 0.00 -2.39", "O -2.54 1.26 0.00", "O -2.54 -1.26 0.00", "Zr -2.36 0.00 1.94", "Zr 0.96 0.00 -2.62"], "next_state_found": {"method": "HSE06", "higher_by_eV": {"HSE06": 0.57}, "net_spin_μB": 0, "structure": "One H lies between the sites, with 2 Zr at 1.97 to 2.01 Å and 4 O at 2.09 to 2.20 Å. One Al lies on a 4-fold site of Si, with 4 O at 1.72 to 1.74 Å. Those two atoms are 4.18 Å apart."}}], "search": {"charges_tried": [-4, -3, -2, -1, 0, 1, 2], "r2SCAN_relaxations_in_the_small_cell": 319, "r2SCAN_relaxations_in_the_main_cell": 30, "HSE06_relaxations": 24}, "host_crystal": {"lattice": "relaxed in r²SCAN", "primitive_cell_Å": ["3.3118 3.3118 2.9941", "-3.3118 -3.3118 2.9941", "3.3118 -3.3118 -2.9941"], "atoms_Å": ["Zr 0.0000 -1.6559 0.7485", "Zr 3.3118 -1.6559 2.2456", "Si 3.3118 -1.6559 -0.7485", "Si 0.0000 -1.6559 3.7426", "O 3.3118 -2.8747 -1.8211", "O 0.0000 -0.4371 4.8152", "O 1.2188 -1.6559 2.6700", "O 2.0930 -1.6559 0.3241", "O 0.0000 -3.7489 1.1729", "O 3.3118 0.4371 1.8211", "O -1.2188 -1.6559 2.6700", "O 4.5306 -1.6559 0.3241"], "static_permittivity_in_r2SCAN_xx_yy_zz": [12.6, 12.6, 11.9], "supercells": {"small": {"atoms": 96, "nearest_image_Å": 11.1}, "main": {"atoms": 180, "nearest_image_Å": 13.8, "matrix": [[-3, -2, -2], [2, 0, -1], [0, -1, 2]], "k_point": [0.23, -0.23, -0.25]}, "large": {"atoms": 360, "nearest_image_Å": 16}}}, "notes_on_the_results": {"notes_with_values_in_HSE06_unless_they_name_another_method": ["Al_Si–H_i(+2) has a state in which atoms of the host have joined or left their sites to take the further holes, which isn't counted. It would lie under the less positive charges for a Fermi level below 0.19 eV.", "Al_Si(+2) has a state in which atoms of the host have joined or left their sites to take the further holes, which isn't counted. It would lie under the less positive charges for a Fermi level below 0.87 eV.", "In HSE06 the host traps an electron by itself, 0.09 eV from the band's edge, so a further one that a defect holds no more than 0.05 eV deeper isn't counted."]}, "run_times": ["search of many r²SCAN relaxations, four at a time, in the small cell, 10 runs (96 to 97 atoms): 668 to 1,799 s each on 16 vCPUs (AMD EPYC).", "r²SCAN relaxation, in the main cell, 31 runs: 53 to 328 s each on 8 vCPUs (AMD EPYC).", "HSE06 band edges, in the primitive cell (12 atoms): 13 s on 32 vCPUs (AMD EPYC).", "r²SCAN band edges, in the primitive cell, 2 runs (12 atoms): 6 to 14 s each on 32 vCPUs (AMD EPYC).", "HSE06 relaxation, in the main cell, 25 runs: 6 to 21 s each on one H100.", "r²SCAN relaxation, in the large cell, 4 runs: 5 to 11 s each on one H100.", "PBE0 relaxation, in the main cell, 4 runs: 6 to 14 s each on one H100.", "PBE0 band edges, in the primitive cell (12 atoms): 22 s on 32 vCPUs (AMD EPYC)."]}